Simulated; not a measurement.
{"formula": "Sr5Nb4O15", "space_group": "P-3c1", "property": "barrier to an ion's migration", "of": {"ion": "Sr", "charge": 2, "mechanism": "vacancy", "path": "the easiest"}, "method": {"name": "r²SCAN in a supercell, on paths from nudged elastic bands in the learned potential PET-MAD", "program": "The DFT code, with UPET 0.3.1 and ASE 3.30 for the paths", "known_error": "For doubly charged ions in crystals without moments we have compared only four barriers with measurements, which plain r²SCAN missed by 0.1 to 0.3 eV, three of them too low."}, "notes": ["The barrier is the least energy, above the lowest form of one isolated vacancy, at which the hops that were found join into an endless path. The energy to make the vacancy, its binding to other defects, and zero-point motion are left out.", "The supercell has 144 atoms and repeats every 9.8 Å, with the crystal's lattice held. The vacancy is made by removing Sr²⁺, against a uniform background charge, so no polaron goes with it.", "The potential's own figures, the neighbours at the saddle and the size corrections come from structures that the learned potential PET-MAD relaxed and DFT didn't. The potential was trained on r²SCAN, and has no notion of charge.", "Each energy has its own size correction, for the strain between the defect and its periodic copies, which the potential finds in a cell of 288 atoms. The nearest copies lie hardly farther off in the larger cell, so it shows only part of the strain. By a sum over point charges, the charge's interaction with its copies makes the barrier too high by about 0.7 eV divided by the static permittivity, which wasn't calculated.", "An element's sites are numbered in the order in which the structure lists them.", "The search follows a limited number of forms and hops, and can miss a lower path.", "Fixed settings of the search for hops, unless a run says otherwise: BFGS relaxes the defect's forms to 0.015 eV/Å or for 150 steps, whichever comes first. Each hop is first relaxed halfway along, in up to 5 of the roomiest ways past the atoms in between. Only hops that may bear on a barrier, and a few more, get a band, by one of those ways. Another way gets one only if its middle lies below that band's top, so a lower way can be missed. A band starts with 5 to 9 images between its ends, and has springs of 1 eV/Å² and the improved tangent. FIRE moves it to 0.3 eV/Å or for 25 steps, and then, with its top image climbing and looser limits for the others, to 0.04 eV/Å or for 80 steps. A band that passes a resting place is split there. A top image that hasn't settled is then moved on its own, by BFGS. A hop is given up if its ends relax to other places, if over 0.12 eV/Å is left on its top image, or if an atom jumps over 2.2 Å between images. In a larger cell BFGS relaxes each form and saddle to 0.01 eV/Å or for 110 steps, with a saddle kept from moving along its unstable mode, or along its band if none is found. It counts as lost there if its fastest atom's distance to one of its 4 nearest neighbours changes by over 0.3 Å. Any band still running 120 minutes into the search is stopped, and so is any relaxation at 180 minutes.", "Fixed settings of the denser bands in PET-MAD: up to 12 hops that still have no saddle, and may decide the easiest path or the barrier that was asked for, get such bands from two starts, and keep the lower. Those have 7 to 35 images between their ends, whatever number the run has set, and springs of 5 eV/Å². FIRE moves them whole for up to 250 steps, and only then do their top images climb, by BFGS. They are given up 220 minutes into the search, and in this potential the search's other two limits on time are 180 minutes longer than usual.", "Fixed settings of DFT's correction of a hop: it takes up to 10 quasi-Newton steps, which start from the potential's force constants and move no atom over 0.2 Å. They end once the next is predicted to change the energy by under 0.02 eV, or 0.06 after the last that is allowed, and that change is added. A saddle whose first forces reach 0.15 eV/Å (rms) is also tested by a step off it, if any step is left.", "The remaining notes are on the crystal's structure and ground state.", "In a wide-gap oxide of Ti, V, Nb, Ta, Mo or W, the gap in r²SCAN is typically 0 to 15% below the measured edge of absorption, by our tests."], "caution": "Some of these results are doubtful; see the notes after them.", "values": {"barrier_eV": 0.64, "path_crosses_the_crystal": "in the ab plane", "hops_calculated_in_DFT": [{"between": "Sr2 and Sr2", "length_Å": 3.55, "saddle_above_the_lowest_form_eV": 0.64}], "neighbours_of_the_moving_ion": {"at_the_limiting_saddle": "4 O at 2.30 to 2.46 Å", "nearest_other_atom_there": "O at 3.06 Å", "nearest_O_there_had_they_not_moved": "1.85 to 2.34 Å", "nearest_O_when_it_is_on_its_lattice_site": "6 at 2.54 to 2.58 Å"}, "size_correction_in_the_barrier_eV": -0.08, "by_the_learned_potential_alone": {"barrier_eV": 0.67, "energies_along_the_limiting_hop_without_size_correction_eV": [0.0, 0.14, 0.51, 0.76, 0.51, 0.16, 0.01], "limiting_hop_bows_by_Å": 0.0}}, "structure": {"cell": {"a": 5.671, "c": 22.955}, "sites": [["Sr", "2a", 0, 0, 0.25], ["Sr", "4d", "1/3", "2/3", 0.0297], ["Sr", "4d", "1/3", "2/3", 0.3584], ["Nb", "4c", 0, 0, 0.0906], ["Nb", "4d", "1/3", "2/3", 0.1972], ["O", "6f", 0.4571, 0, 0.25], ["O", "12g", 0.1025, 0.3322, 0.4444], ["O", "12g", 0.12, 0.3321, 0.6539]], "relaxed_in": "r²SCAN", "starting_structure": "a measured one from the Crystallography Open Database"}, "ground_state": {"method": "r²SCAN", "program": "dft", "energy_above_hull_meV_per_atom": 0, "magnetic_order": "none"}, "notes_on_the_results": {"notes": ["As the potential relaxes it, without DFT, the vacancy is lowest at Sr2. It is 0.50 eV higher at Sr1 and 0.58 eV higher at Sr3.", "For the vacancy and the saddle, DFT's energy is that of a structure which the potential relaxed and DFT didn't, since DFT's forces on it were already small.", "On the potential's vacancy and saddle, r²SCAN found forces of 0.06 eV/Å (rms), for which the change from relaxing, under 0.02 eV, was only estimated.", "Of 8 candidate hops, the potential has a finished band for 4. The search dropped 4 of the 8 beforehand, for lying over about 5 eV halfway or for sliding to another resting place. With no correction for the cell's size, it has the limiting hop's top at 0.76 eV. The lowest hops that this calculation left to the potential are one from Sr2 to Sr3, of 4.16 Å, with its top at 3.02 eV; one from Sr2 to Sr3, of 3.93 Å along c, at 3.29 eV; one from Sr1 to Sr3, of 4.11 Å, at 4.07 eV.", "Joining hops into one network in all three directions takes 4.08 eV, by a calculation that rests partly on structures which only the potential relaxed.", "In the supercell the potential has 0.76 eV for the saddle that limits its own easiest path, and on the same structures, with no atom moved, a second potential, PET-OMat, has 0.92 eV."]}, "run_times": {"this_property": ["The learned potential PET-MAD, relaxations and nudged elastic bands for a vacancy's hops, then single points of the smaller cell in PET-OMat (143 atoms, at least 4 paths, minima and saddles relaxed again with 287 atoms): 11 min on 16 vCPUs (AMD EPYC).", "The learned potential PET-MAD, finite-difference Hessian to precondition DFT's steps, 2 runs (143 atoms): 3.0 to 3.2 min each on 4 vCPUs (Intel Xeon).", "r²SCAN single point, 2 runs (143 atoms, 1 k-point, charged cell): 21 to 24 s each on 16 vCPUs (AMD EPYC).", "Together these used 3.6 vCPU-hours."]}}